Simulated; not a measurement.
{"what": "Modifying a surface, as before an etch: O replaced by S, on bare rutile SnO₂(110)", "coverage": "6 exchanges in the cell, which is 4.7 per nm², or 1 for each (1×1) cell of the unreconstructed face", "series": "The coverage changes, through 1, 2, 3, 4, 6 and 9 in the cell.", "method": "Plane-wave PAW DFT in our DFT code, with a smooth cutoff centred on 570 eV, a Γ-centred 2×2 mesh, a dipole correction, and Gaussian smearing of 0.02 eV, extrapolated to zero. Slabs and gases were relaxed in r²SCAN+rVV10. RPBE, rev-vdW-DF2 and HSE06 are single points on the r²SCAN+rVV10 structures and lattice, and of those only rev-vdW-DF2 has dispersion. The cell keeps the untreated lattice, so a modified layer can be strained. Energies have no zero-point, thermal or spin–orbit terms, and none is a barrier. Each slab's energy had a search for lower electronic states, spin-polarised ones included (a lighter one in HSE06). Each gas is the lowest of a few shapes, in each functional's own lowest spin, which needn't be the measured ground state.", "starting_surface": "Sn₄₈O₉₆, over 128.8 Å². The slab was cut from the bulk crystal, with 4 trilayers, of which the lowest 2 are held. Its back is bare and relaxed. Binding on this face changes with the number of layers. On the bare slab, split water is bound about 0.1 eV (6%) more weakly than with five or six.", "search": "Basin hopping with short anneals, on the learned potentials PET-MAD-XS and PET-MAD-S (1.6), which have no spin, tried 11,530 structures, with the added atoms on the surface, in its bonds and beneath it. The lowest structures at a lower coverage (repeated at other sites) were also tried here, first on a learned potential. The surface's own atoms could move, but none was added or lost beyond the exchange, which fixes only the net composition. A structure didn't count if a molecule had come off, if two like added atoms had bonded, if one lay among the held atoms, or if it stood over 6 Å above the starting top. DFT calculated 16 of them and relaxed 14, with PET-MAD-S choosing the optimiser's steps. The lowest in this cell needn't be the real surface's form, nor one that it can reach.", "known_errors": "This surface's values haven't been checked against measurements. On elemental metals, r²SCAN+rVV10 overbound 14 measured adatoms by a mean 12% of their bonds (0.41 eV), and RPBE erred by 5%. Against nine measured enthalpies of reactions among main-group gases, the bare electronic energies were off by a mean 2% (0.16 eV) in r²SCAN+rVV10, 8% in RPBE, 5% in rev-vdW-DF2 and 2% in HSE06. Against four of tungsten's fluorides, which also lack spin–orbit coupling, r²SCAN+rVV10 overbound by a mean 7% (0.9 eV). Removal energies haven't been checked against measurements, and aren't etch rates. They can jump by several eV between coverages, with how well the hole heals. Of about 1,600 whose remaining atoms another calculation also reached, a fifth were over 10% lower with the rest in its lowest known form. RPBE's removal energies can be far below the others'. In one test each on Si, TiN and HfO₂, relaxing the slabs in RPBE at its own volume raised them by 1, 5 and 19% (up to 0.65 eV), which closed under a fifth of that difference. A second search, twice as hard and from another seed, ended over 0.05 eV a cell above or below the first in 3 of 78 plain overlayers, and in 33 of 76 rebuilt layers. Those 33 differed by a median 3% of the mean reaction energy (0.04 eV), and four by over 10%. On the same structures and one k-point, VASP differed from our DFT code by a mean 0.7% in both 173 reaction energies (0.01 eV) and 100 removal energies (0.03 eV).", "lowest_structure_in_r²SCAN+rVV10": "The added atoms lie on the surface, and break none of its back bonds.", "reaction_energies_eV (negative is downhill)": [{"reaction": "O(surface) + H₂S(g) → S(surface) + H₂O(g)", "mean_from_the_starting_surface": {"r²SCAN+rVV10": -0.54, "RPBE": -0.37, "rev-vdW-DF2": -0.56, "HSE06": -0.55}, "methods_on_its_sign": "they agree", "mean_from_4_to_6_in_the_cell": {"r²SCAN+rVV10": -0.52, "RPBE": -0.3, "rev-vdW-DF2": -0.52, "HSE06": -0.53}}, {"reaction": "O(surface) + 1/2 S₂(g) → S(surface) + 1/2 O₂(g)", "mean_from_the_starting_surface": {"r²SCAN+rVV10": 1.13, "RPBE": 1.23, "rev-vdW-DF2": 1.09, "HSE06": 1.13}, "methods_on_its_sign": "they agree"}], "the_modified_layer": {"about": "All in r²SCAN+rVV10, as means over each group. For the surface's own atoms, two numbers are the values before and after the modification. Bonds are judged by distance. A back bond joins two of the starting surface's atoms, other than H and terminal groups, and counts as broken once it's 25% longer or another atom has gone into it. ICOHP (more negative for a stronger covalent bond, and not a bond energy) and the bond order ICOBI come from our DFT code's own, still provisional projection, and compare only between bonds of the same elements. Bader's charges are left out where their basins are in doubt. Löwdin's depend on the projection, and show only trends.", "added_atoms": [{"atoms": "6 S, bonded to 3 Sn", "height_over_those_Å": 1.51, "Bader_charge_e": -0.86, "Löwdin_charge_e": -0.35, "S–Sn": {"length_Å": 2.568, "range_Å": [2.47, 2.81], "ICOHP_eV": -3.85, "ICOBI": 0.59}}], "lowest_and_highest_added_atom_over_the_starting_top_Å": [-0.26, 0.37], "mean_distance_to_the_nearest_like_added_atom_Å": {"S": 3.48}, "the_surface's_atoms": [{"atoms": "4 Sn, bonded to 1 S of the added atoms", "rise_Å": -0.08, "Bader_charge_e": [2.57, 2.42], "change_of_Löwdin_charge_e": -0.17, "back_bonds_an_atom": {"before": 6.0, "kept": 5.0, "lost_in_the_exchange": 1.0}, "kept_back_bonds": {"to": "O", "length_Å": [2.104, 2.092], "ICOHP_eV": [-4.31, -4.37], "ICOBI": [0.46, 0.475]}}, {"atoms": "4 Sn, bonded to 2 S of the added atoms", "rise_Å": 0.09, "Bader_charge_e": [2.53, 2.31], "change_of_Löwdin_charge_e": -0.29, "back_bonds_an_atom": {"before": 5.0, "kept": 4.0, "lost_in_the_exchange": 1.0}, "kept_back_bonds": {"to": "O", "length_Å": [2.032, 2.061], "ICOHP_eV": [-5.03, -4.51], "ICOBI": [0.573, 0.499]}}, {"atoms": "2 Sn, bonded to 3 S of the added atoms", "rise_Å": -0.09, "Bader_charge_e": [2.57, 2.16], "change_of_Löwdin_charge_e": -0.45, "back_bonds_an_atom": {"before": 6.0, "kept": 3.0, "lost_in_the_exchange": 3.0}, "kept_back_bonds": {"to": "O", "length_Å": [2.144, 2.084], "ICOHP_eV": [-3.83, -4.21], "ICOBI": [0.406, 0.463]}}], "broken_back_bonds_in_the_cell": 0}, "levels_eV": {"about": "The edges are the highest filled and lowest empty levels on the mesh, from the vacuum over the top face. The whole slab's are often states of its untreated back, so the upper half's take only levels with a third or more of their weight above about the starting slab's middle, and can jump by 1 eV or more as a level crosses that share. They are a thin slab's, which may be surface states, and aren't the bulk's ionisation energy or electron affinity.", "edges": {"r²SCAN+rVV10": {"before": {"whole_slab": [-7.85, -6.41], "upper_half": [-7.85, -6.41]}, "after": {"whole_slab": [-7.09, -5.85], "upper_half": [-7.09, -5.24]}}, "HSE06": {"before": {"whole_slab": [-8.66, -6.23], "upper_half": [-8.66, -6.23]}, "after": {"whole_slab": [-7.51, -5.61], "upper_half": [-7.51, -4.98]}}}, "rise_of_the_vacuum_level_over_the_held_atoms'_potential": {"r²SCAN+rVV10": -0.47, "RPBE": -0.39, "rev-vdW-DF2": -0.49, "HSE06": -0.53}}, "other_structures": {"others_that_r²SCAN+rVV10_relaxed_to_within_0.01_to_0.2_eV_a_cell": 4, "some_with_other_sites_or_bonds (which needn't be the next lowest)": [{"r²SCAN+rVV10_energy_above_this_one_eV_a_cell": 0.33, "added_atoms": "3 S bonded to 2 Sn; 3 S bonded to 3 Sn. Broken bonds of the surface's own: 0. New ones: 1."}, {"r²SCAN+rVV10_energy_above_this_one_eV_a_cell": 1.0, "added_atoms": "3 S bonded to 3 Sn; 2 S bonded to 2 Sn; 1 S bonded to 3 Sn, with at least one of those over 0.6 Å above it. Broken bonds of the surface's own: 0. New ones: 1."}]}, "structure": {"about": "Relaxed in r²SCAN+rVV10, in Cartesian Å, and without its 102 deepest atoms.", "cell": [[11.709, 0.0, 0.0], [4.018, 10.997, 0.0], [0.0, 0.0, 32.0]], "added": ["S 4.47 10.18 15.26", "S 8.32 4.68 15.26", "S 11.10 6.62 15.26", "S 3.24 1.12 15.26", "S 7.88 8.26 14.62", "S 11.72 2.77 14.62"], "others": ["O 13.08 9.20 14.86", "O 5.21 3.70 14.86", "O 9.15 0.91 13.77", "O 10.51 10.04 13.77", "O 2.64 4.54 13.77", "O 5.31 6.41 13.77", "Sn 14.32 10.09 13.64", "Sn 6.46 4.59 13.64", "Sn 11.81 8.34 13.64", "Sn 3.95 2.84 13.64", "Sn 1.37 0.83 13.63", "Sn 9.23 6.33 13.63", "Sn 8.46 10.39 13.41", "Sn 12.30 4.89 13.41", "Sn 9.53 2.95 13.41", "Sn 5.69 8.45 13.41", "Sn 3.37 6.34 13.19", "Sn 7.21 0.85 13.19", "O 3.69 8.33 13.11", "O 7.54 2.84 13.10", "O 13.10 6.72 13.10", "O 5.23 1.22 13.10", "O 10.32 4.77 12.88", "O 6.48 10.26 12.88", "O 2.52 2.01 12.33", "O 10.38 7.51 12.33", "O 11.57 0.16 12.33", "O 7.73 5.66 12.33", "O 12.91 9.45 12.22", "O 5.04 3.95 12.22", "O 8.65 10.03 11.38", "O 12.49 4.53 11.38", "O 9.80 2.65 11.38", "O 5.96 8.15 11.38", "O 3.42 6.27 11.22", "O 7.26 0.77 11.22"]}, "beyond_DFT": {"method": "The RPA is exact exchange and the random-phase approximation's correlation on PBEsol's orbitals, in our DFT code, as single points without spin on the r²SCAN+rVV10 structures, and rSE adds renormalised single excitations. The slabs have one shifted k-point, or 2×2 where that needed a large correction, and 10 Å or more of vacuum, and the response a cutoff of 200 eV, with our DFT code's own corrections for the mesh and that cutoff. A 2×2 mesh moved three such energies by at most 2%, and six with large corrections by 1 to 22% (about 0.02 eV at most). 400 eV moved three on Si(100) by about 1%. These values haven't been checked against measurements.", "k_mesh": "1×1", "reaction": "O(surface) + H₂S(g) → S(surface) + H₂O(g)", "mean_from_the_starting_surface_eV": {"RPA": -0.52, "RPA+rSE": -0.31}}, "run_times": ["r²SCAN+rVV10 relaxation of the starting surface in our DFT code, with other functionals' single points (144 atoms): 1,096 s on 16 vCPUs (AMD EPYC).", "r²SCAN+rVV10 relaxations of a gas in our DFT code, with other functionals' single points, 4 runs (2 to 3 atoms): 143 to 800 s each on 8 vCPUs (AMD EPYC).", "relaxations with the treatment undone, on the learned potential PET-MAD-S (1.6): 226 s on 16 vCPUs (AMD EPYC).", "HSE06 single points in our DFT code, from r²SCAN+rVV10's states (144 atoms): 2,772 s on 32 vCPUs (AMD EPYC 9755).", "basin hopping on the learned potentials PET-MAD-XS and PET-MAD-S (1.6), 2 runs (144 atoms): 2,646 to 3,304 s each on 16 vCPUs (AMD EPYC, Intel Xeon).", "r²SCAN+rVV10 relaxations of a coverage's candidates in our DFT code, with other functionals' single points (144 atoms): 3,995 s on 16 vCPUs (AMD EPYC).", "relaxations with a learned potential, and not DFT, 2 runs (144 atoms): 1 to 2 s each on one shared H100.", "HSE06 single points in our DFT code, from r²SCAN+rVV10's states (144 atoms): 54 s on one H100.", "the RPA on PBEsol's orbitals, in our DFT code, 4 runs (3 to 144 atoms): 13 to 78 s each on one H100."]}